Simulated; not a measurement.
{"formula": "BaMn2C2", "space_group": "I4/mmm", "property": "magnetic moments under pressure", "method": {"name": "r²SCAN, from cells of slightly less and more volume with the shape and atoms relaxed, at 0 K", "program": "dft", "known_error": "In our tests of r²SCAN on three strongly magnetic metals, the net moment's fall with pressure was within 12% of the measured one in two of them, but three times too small in YFe₂, and in 29 crystals whose d ln m/d ln V was 1 or more, another meta-GGA found no magnetic order in half, and typically differed by a factor of two in the rest."}, "notes": ["r²SCAN can give V, Cr or Mn moments that are too large, or that the real metal lacks, and may then make it far too soft. In one test, on ten metals in which a third or more of the atoms were of those elements and had at least 1 μB, three bulk moduli were 24 to 43% below the measured ones, and the rest within 18%.", "The remaining notes are on the crystal's structure and ground state.", "r²SCAN can give a metal moments that are too large, or that the real one lacks, and can choose the wrong order."], "values": {"log_moment_slope_with_log_volume": 0.87, "hydrostatic_bulk_modulus_GPa": 87.1}, "structure": {"cell": {"a": 3.693, "c": 11.207}, "sites": [["Ba", "2a", 0, 0, 0], ["Mn", "4d", 0, 0.5, 0.25], ["C", "4e", 0, 0, 0.3189]], "relaxed_in": "r²SCAN", "starting_structure": "a guess, made by putting other elements into a structure that a learned potential had relaxed, and scaling its cell"}, "ground_state": {"method": "r²SCAN", "program": "dft", "energy_above_hull_meV_per_atom": 43, "magnetic_order": "antiferromagnetic"}, "notes_on_the_results": {"notes": ["With 2% less and more volume (steps of 0.02 in ln V), and the shape and atoms relaxed, in the same magnetic order, the pressure changes by +1.82 and −1.67 GPa, which is a bulk modulus of 87.1 GPa. Each 1% of volume changes a by 0.29% and c by 0.41%.", "The integral of the spin density's size, which is 1.24 μB per atom, changes by −1.77% when squeezed and by +1.72% when stretched, so d ln m/d ln V is 0.87."]}, "run_times": {"this_property": ["r²SCAN relaxation in a fixed cell, 7 runs (5 atoms, 1,125 k-points, spin-polarised): from 5 s (1 step) to 24 s (3 steps) on 16 vCPUs, summing to 83 s."]}}